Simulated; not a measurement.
{"formula": "RbHfSe3", "space_group": "C2/m", "property": "relaxed structure and formation energy", "method": {"name": "r²SCAN+rVV10", "program": "dft"}, "notes": ["A learned potential took the relaxation's first steps, and DFT finished it. No distortion of lower symmetry was looked for, except any that an order of spins or orbitals brings, so the crystal may be unstable against one.", "The values with spin–orbit coupling rest on a further run, with no atom moved. All the others leave it out.", "The hull is built from a list of measured and predicted phases of these elements, in the same method. Most of those were relaxed by a learned potential and then loosely by DFT, which in a few left the potential's cell as it was.", "In our tests the cohesive energies of 22 transition metals missed by 0.4 eV per atom on average, and a compound carries its elements' errors in proportion.", "A label such as Se1 counts that element's sites, in the structure's order.", "The formation energy is relative to bcc Rb, hcp Hf and trigonal Se.", "Our list of phases has no other structure of this formula, so none was compared."], "caution": "Some of these results are doubtful; see the notes after them.", "structure": {"cell": {"a": 17.386, "b": 3.876, "c": 10.066, "beta": 118.87}, "sites": [["Rb", "4i", 0.1042, 0, 0.2707], ["Hf", "4i", 0.3151, 0, 0.1947], ["Se", "4i", 0.1482, 0, 0.9608], ["Se", "4i", 0.2168, 0, 0.6631], ["Se", "4i", 0.4863, 0, 0.3743]], "relaxed_in": "r²SCAN+rVV10", "before_relaxation": {"source": "a calculated one from the Alexandria database", "space_group": "C2/m", "cell": {"a": 17.742, "b": 3.923, "c": 10.196, "beta": 118.88}, "sites": [["Rb", "4i", 0.1055, 0, 0.2785], ["Hf", "4i", 0.313, 0, 0.1918], ["Se", "4i", 0.1492, 0, 0.9594], ["Se", "4i", 0.2189, 0, 0.6684], ["Se", "4i", 0.4826, 0, 0.3718]]}}, "values": {"formation_energy_eV_per_atom": -1.365, "energy_above_hull_meV_per_atom": 65, "cohesive_energy_eV_per_atom": 4.49, "band_gap_eV": 0.29, "gap_is_direct": false, "least_direct_gap_eV": 0.4, "density_g_per_cm3": 5.6, "volume_Å3_per_atom": 29.7, "magnetic_order": "none", "formation_energy_with_spin_orbit_eV_per_atom": -1.364, "band_gap_with_spin_orbit_eV": 0.28, "least_direct_gap_with_spin_orbit_eV": 0.4, "dimensions_of_bonding": 3, "is_polar": false, "nearest_neighbours_Å": {"Se–Se": 2.34, "Hf–Se": 2.62, "Rb–Se": 3.33}, "neighbours": {"Rb": "7 Se at 3.33 to 3.85 Å", "Hf": "6 Se at 2.62 to 2.75 Å [HfSe₆ octahedron, angles 84 to 95°]", "Se1": "3 Hf (1 at 2.71 and 2 at 2.75 Å) and 2 Rb at 3.55 and 3.85 Å", "Se2": "2 Hf at 2.62 Å (95° apart) and 3 Rb (2 at 3.45 and 1 at 3.46 Å)", "Se3": "1 Se at 2.34 Å, 1 Hf at 2.63 Å (Se–Se–Hf 108°) and 2 Rb at 3.33 Å"}, "shortest_distances_of_other_pairs_Å": {"Rb–Rb": 3.88, "Hf–Hf": 3.88}, "lowest_mixture_of_other_formulas": [{"formula": "Rb2HfSe4", "space_group": "Pbca", "share_of_atoms": 0.7, "formation_energy_eV_per_atom": -1.381, "structure_is_by_analogy": true}, {"formula": "HfSe2", "space_group": "P-3m1", "share_of_atoms": 0.3, "formation_energy_eV_per_atom": -1.545, "structure_is_from": "the Materials Project"}], "energy_above_that_mixture_meV_per_atom": 65}, "notes_on_the_results": {"notes": ["With a gap as narrow as this crystal's, r²SCAN+rVV10 can put the wrong valley lowest, as it does in Ge.", "Through its 6 Se, Hf shares edges with 4 Hf. That count leaves out Rb.", "No moments survive from a start with parallel spins.", "The band gap is indirect, from the zone-boundary point k = (0, 0, 0.5) to the zone-boundary point k = (0.5, 0.5, 0). The least direct gap lies at the zone-boundary point k = (0, 0, 0.5). Here k is in the reciprocal axes of the conventional cell.", "In r²SCAN+rVV10, a gap as narrow as this crystal's is often half the real one, or less."], "on_the_method": {"known_error": "On compounds with a large volume per atom in our tests, it missed measured formation enthalpies by 0.06 eV per atom and volumes by 1.7% on average. Its competing phases and elements may have used any of our builds. Put on one zero, their energies agreed within 0.13 meV per atom in nine of ten, but about one magnetic run in fifty ended in another state."}}, "run_times": {"relaxation_and_ground_state": ["The learned potential PET-MAD, first guess at the structure, which DFT may not use (10 atoms): 17 s on 4 vCPUs (AMD EPYC).", "r²SCAN+rVV10 single point, 4 runs (10 atoms): from 13 s (54 k-points, light settings) to 21 s (54 k-points, spin-polarised, light settings) on 4 vCPUs (Intel Xeon), summing to 63 s.", "r²SCAN+rVV10 single point, 2 runs (10 atoms): 8 s (144 k-points) and 12 s (160 k-points) on 16 vCPUs (Intel Xeon).", "r²SCAN+rVV10 relaxation (10 atoms, 81 k-points, 7 steps): 19 s on 16 vCPUs (Intel Xeon).", "r²SCAN+rVV10 single point with band energies, 2 runs (10 atoms, 81 k-points): 8 s (bands at 61 k-points) and 18 s (bands at 147 k-points) on 16 vCPUs (Intel Xeon).", "r²SCAN+rVV10 single point with band energies (10 atoms, 81 k-points, bands at 10 k-points): 23 s on 4 vCPUs (Intel Xeon).", "r²SCAN+rVV10+SOC single point with band energies (10 atoms, 54 k-points, bands at 12 k-points): 20 s on 16 vCPUs (Intel Xeon).", "Together these used 30 vCPU-minutes."]}}